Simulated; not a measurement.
{"formula": "RbBiSeS", "space_group": "R3m", "property": "band gap", "method": {"name": "HSE06, without phonons or spin–orbit coupling, but for the values that name the coupling", "program": "dft", "known_error": "In our tests on 56 compounds of Tl, Pb or Bi, HSE06 without spin–orbit coupling missed the measured gap by 0.5 eV on average, and was usually too wide."}, "notes": ["HSE06's band edges were sought on its k-mesh, at points where the ground state's bands lie at or near their edges, and where its own levels pointed to a narrower gap. So a place that symmetry doesn't fix is usually taken from those bands, and is only rough.", "The change that spin–orbit coupling makes to the gap is from HSE06 made self-consistent with it.", "In our tests on 16 gaps under 4 eV, HSE06 with the coupling was 0.2 eV narrower than measured on average, and it can be 1 eV narrower in an ionic crystal.", "Coordinates of k are in the reciprocal axes of the conventional cell."], "structure": {"cell": {"a": 4.181, "c": 23.81}, "sites": [["Rb", "3a", 0, 0, 0], ["Bi", "3a", 0, 0, 0.1622], ["Se", "3a", 0, 0, 0.5661], ["S", "3a", 0, 0, 0.7637]], "relaxed_in": "r²SCAN+rVV10", "starting_structure": "a calculated one from the Alexandria database"}, "values": {"band_gap_eV": 1.86, "gap_type": "indirect", "valence_top_at": "near k = (0.11, 0.11, 1.44)", "conduction_bottom_at": "zone-boundary point k = (0, 0, 1.5)", "least_direct_gap_eV": 2.24, "least_direct_gap_at": "zone-boundary point k = (0, 0, 1.5)", "band_gap_with_spin_orbit_eV": 1.31, "least_direct_gap_with_spin_orbit_eV": 1.68}, "ground_state": {"method": "r²SCAN+rVV10", "program": "dft", "energy_above_hull_meV_per_atom": 22, "band_gap_eV": 1.55, "band_gap_with_spin_orbit_eV": 1.04, "magnetic_order": "none"}, "run_times": {"this_property": ["HSE06 single point with band energies, 2 runs (4 atoms): 15 s (32 k-points, bands at 2 k-points) and 22 s (100 k-points, bands at 4 k-points) on 16 vCPUs (Intel Xeon).", "HSE06+SOC single point with band energies (4 atoms, 32 k-points, bands at 2 k-points): 69 s on 16 vCPUs (Intel Xeon).", "Together these used 28 vCPU-minutes."]}}